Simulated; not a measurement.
{"material": "amorphous SiO₂/largely crystalline HfO₂ with an oxide layer of In", "family": "dipole layers between amorphous silica and largely crystalline hafnia", "design": {"dopant": "In", "codopant": null, "share": 50}, "added_cations_1e14_per_cm2": {"In": 7.26}, "method": "Learned potentials made this structure. NEP89 quenched the two films, and PET-MAD relaxed them, and then, with every mass set to 25 u, melted the middle of the stack at 5000 K, held it at 3200 K for 4.5 ps, cooled it to 1400 K in 9 ps and then to 100 K, and relaxed it. r²SCAN at 500 eV (PAW, Γ point, dipole correction) then relaxed it for up to 12 steps, towards 0.12 eV/Å. Atoms tagged 0 stayed where the potentials put them, and those tagged 2 moved as one body. The undoped stacks' and crystalline oxides' values were calculated beforehand in the DFT code, with the same PAW files. A threshold shift is the vacuum step of a blank, which is the same stack with a layer of HfO₂, less this stack's.", "check_against_measurements": "This method missed its check: for six elements, differences between mean shifts were 0.32 V off, where 0.25 was allowed and predicting no change gives 0.44. That supports a large change's direction, and not its size. The other quantities are unchecked. No measured shift was compared for In.", "limits": "There is no silicon channel, gate metal or fixed charge, and the layer was put at the interface by hand. The potentials have no explicit long-range electrostatics. PET-MAD's energies favour large dipoles more than r²SCAN's do, so it probably exaggerates differences between layers. The slab's free faces can set its gap. The melt's height is fixed by an assumed volume for each oxide, which the added thickness mostly repeats.", "note": "This is one small glass. Its step scatters from glass to glass by 0.6 to 1.2 V, depending on the layer, so only the mean of many is a prediction. A state's shares are as the DFT code divides it among the atoms, and another division would give other shares.", "zero_of_the_shifts": "The blank only adds HfO₂ to HfO₂, which should shift nothing, yet its vacuum step lies 0.26 ± 0.05 V from that of the stack with no layer, for an unknown cause. So the zero of these shifts is unsure by about that much, and those from the blank were mostly more negative than the measured ones. This layer's mean shift is negative from the blank and positive from the stack with no layer, so the calculation doesn't show which way it moves a threshold.", "threshold_shift_of_all_cells_V": {"mean": -0.026, "standard_error": 0.066, "cells": 124, "mean_from_the_stack_with_no_layer": 0.25}, "r2SCAN": {"vacuum_step_hafnia_less_silica_eV": -1.556, "slab_gap_eV": 3.051, "highest_filled_state_shares": {"O": 0.96, "Si": 0.03, "Hf": 0.01, "In": 0.0}, "lowest_empty_state_shares": {"O": 0.54, "Si": 0.03, "Hf": 0.04, "In": 0.39}, "threshold_shift_V": -0.062, "largest_force_left_eV_per_angstrom": 0.099, "dopants": {"In": {"effective_coordination_number": 5.06, "oxygen_bond_angstrom": 2.132, "share_of_its_oxygens_on_Si": 0.37, "share_of_its_oxygens_on_Hf": 0.73}}, "Si_O_Si_bridges": 42, "oxygens_on_one_Si": 13, "O_O_bonds": 0}, "structure_from_the_learned_potentials": {"cell_angstrom": [10.5, 10.5, 29.0], "elements": "O O O O O O Si Si O Si Si O Si Si O O O Si O O O O O Si O Si O O O O O O Si O O Si Si Si O Si O O O O Si O O O Si O O Si Si Si O Si O O O Si O Si O O O Si O O O Si O O O Hf O Hf O O Hf O O O O O Hf Hf O O O O O O Hf O Hf O O O O Hf O O O O O O Hf Hf Hf Hf O O Hf O O O Hf Hf O O O Hf O O O Hf Hf Hf O Hf O O O Hf Hf O O Hf O O O O O Hf O O In In In In O In O In In O O O In O O O O O", "tags": "01001011010111000000111110000110010111011001010100001110001000111111111121122112221212221211211211112221111212112222212221212222212112111211211111111111111111111111", "positions_angstrom": [[6.141, 8.973, 7.418], [0.578, 1.411, 12.585], [9.391, 1.949, 9.177], [10.166, 5.298, 6.371], [0.852, 7.908, 10.1], [6.963, 2.756, 8.53], [8.317, 3.19, 9.326], [1.268, 8.614, 15.853], [1.742, 6.793, 5.599], [5.04, 8.717, 10.31], [8.683, 5.002, 6.978], [8.73, 0.451, 11.215], [7.48, 2.665, 12.355], [3.212, 4.201, 14.645], [5.403, 3.307, 6.572], [3.148, 7.397, 7.776], [1.824, 9.548, 8.101], [3.17, 6.574, 6.372], [3.683, 3.306, 8.55], [4.172, 9.455, 9.167], [6.633, 8.465, 10.184], [3.678, 0.687, 13.134], [8.914, 7.588, 11.068], [3.612, 3.171, 10.23], [4.466, 7.166, 10.404], [0.199, 6.823, 6.122], [8.494, 9.266, 6.694], [4.538, 7.1, 5.643], [6.724, 8.22, 5.122], [4.279, 1.749, 10.665], [0.156, 9.757, 16.295], [7.877, 6.436, 6.756], [0.592, 8.653, 8.688], [2.212, 3.112, 11.118], [10.077, 9.801, 9.171], [9.025, 0.417, 9.636], [10.428, 8.1, 11.448], [9.647, 0.453, 12.599], [7.638, 0.006, 8.932], [7.327, 7.398, 11.203], [5.273, 0.131, 18.076], [3.407, 5.007, 6.623], [8.854, 4.558, 8.551], [0.521, 7.042, 12.481], [5.357, 8.448, 6.061], [8.734, 1.941, 13.122], [4.016, 9.436, 6.403], [2.308, 2.965, 13.911], [8.147, 7.855, 5.912], [7.968, 3.675, 6.292], [6.979, 1.038, 6.584], [7.304, 10.127, 7.405], [4.797, 0.866, 11.919], [5.245, 5.748, 10.061], [4.975, 9.794, 11.54], [4.506, 4.257, 7.539], [0.11, 7.644, 7.524], [5.345, 5.358, 8.452], [6.782, 7.591, 12.72], [3.329, 9.028, 7.851], [9.567, 7.525, 5.144], [6.842, 2.643, 6.92], [7.86, 3.252, 10.883], [10.491, 9.542, 12.161], [8.838, 10.143, 13.974], [3.605, 10.339, 14.526], [4.448, 4.49, 10.742], [1.874, 8.244, 17.334], [6.745, 5.938, 10.684], [1.328, 2.851, 12.497], [7.36, 3.95, 13.374], [6.168, 1.642, 12.399], [10.464, 3.574, 23.876], [0.051, 9.406, 18.472], [8.815, 8.074, 18.028], [10.462, 10.264, 22.35], [5.213, 9.146, 22.063], [7.033, 5.288, 20.073], [5.225, 6.675, 19.684], [5.212, 6.424, 21.864], [5.213, 3.894, 22.054], [6.961, 3.575, 23.873], [1.624, 2.706, 18.055], [8.712, 9.149, 22.058], [5.218, 1.427, 19.724], [6.963, 5.013, 22.344], [10.465, 6.38, 23.816], [10.46, 1.131, 23.827], [3.493, 2.6, 19.787], [1.712, 9.144, 22.059], [10.43, 5.342, 20.267], [3.48, 5.232, 20.191], [1.712, 7.672, 23.448], [0.169, 7.809, 19.706], [3.457, 4.057, 18.342], [8.714, 3.899, 22.062], [8.882, 0.188, 18.117], [3.547, 0.088, 20.225], [1.754, 0.075, 18.323], [6.975, 9.214, 18.391], [5.22, 1.173, 21.866], [8.713, 6.427, 21.861], [3.46, 8.82, 23.878], [6.899, 2.571, 19.884], [7.369, 1.653, 15.674], [3.407, 0.934, 15.765], [6.968, 4.051, 18.313], [1.713, 2.425, 23.452], [8.781, 6.705, 19.753], [5.212, 7.673, 23.45], [2.416, 5.576, 14.437], [5.295, 8.097, 18.159], [10.465, 5.011, 22.344], [3.463, 6.378, 23.82], [1.717, 6.422, 21.862], [10.461, 8.822, 23.875], [3.463, 10.258, 22.35], [0.565, 5.751, 13.868], [6.962, 6.381, 23.819], [6.963, 8.822, 23.876], [8.714, 1.179, 21.867], [1.742, 1.441, 19.789], [1.715, 3.892, 22.058], [1.741, 5.278, 18.235], [3.464, 3.572, 23.875], [3.464, 5.01, 22.345], [8.712, 7.677, 23.446], [5.214, 2.427, 23.449], [3.465, 1.13, 23.819], [8.71, 1.508, 19.737], [1.709, 1.172, 21.869], [7.047, 7.795, 19.899], [5.259, 2.728, 17.891], [6.963, 10.265, 22.351], [8.893, 0.33, 15.92], [10.424, 10.489, 20.194], [7.369, 9.543, 16.328], [8.713, 2.426, 23.453], [6.982, 0.011, 20.078], [10.488, 2.493, 20.074], [6.967, 1.132, 23.827], [3.132, 3.734, 16.212], [3.369, 7.728, 19.808], [1.768, 6.527, 19.794], [9.707, 5.046, 15.211], [5.141, 5.274, 18.219], [3.51, 9.293, 18.427], [5.486, 1.253, 16.307], [8.937, 6.629, 16.362], [8.601, 3.294, 15.042], [7.144, 4.366, 16.277], [1.685, 2.086, 16.06], [0.326, 7.39, 15.338], [10.466, 4.018, 18.578], [6.33, 5.335, 14.565], [8.835, 5.472, 18.128], [5.128, 9.866, 14.852], [2.394, 9.246, 14.802], [6.942, 8.872, 14.315], [7.21, 7.024, 15.302], [0.354, 4.111, 12.734], [4.693, 4.29, 14.102], [8.703, 2.906, 18.195], [10.174, 1.971, 15.714]]}, "structure_after_r2SCAN": {"cell_angstrom": [10.5, 10.5, 29.0], "elements": "O O O O O O Si Si O Si Si O Si Si O O O Si O O O O O Si O Si O O O O O O Si O O Si Si Si O Si O O O O Si O O O Si O O Si Si Si O Si O O O Si O Si O O O Si O O O Si O O O Hf O Hf O O Hf O O O O O Hf Hf O O O O O O Hf O Hf O O O O Hf O O O O O O Hf Hf Hf Hf O O Hf O O O Hf Hf O O O Hf O O O Hf Hf Hf O Hf O O O Hf Hf O O Hf O O O O O Hf O O In In In In O In O In In O O O In O O O O O", "tags": "01001011010111000000111110000110010111011001010100001110001000111111111121122112221212221211211211112221111212112222212221212222212112111211211111111111111111111111", "positions_angstrom": [[6.141, 8.973, 7.418], [0.873, 1.272, 12.524], [9.391, 1.949, 9.177], [10.166, 5.298, 6.371], [0.926, 7.824, 10.021], [6.963, 2.756, 8.53], [8.334, 3.19, 9.299], [1.794, 8.514, 15.685], [1.742, 6.793, 5.599], [5.174, 8.71, 10.208], [8.683, 5.002, 6.978], [8.844, 0.391, 11.205], [7.774, 2.627, 12.331], [3.689, 4.136, 14.383], [5.403, 3.307, 6.572], [3.148, 7.397, 7.776], [1.824, 9.548, 8.101], [3.17, 6.574, 6.372], [3.683, 3.306, 8.55], [4.172, 9.455, 9.167], [6.739, 8.332, 9.984], [4.005, 0.607, 13.023], [9.002, 7.533, 10.984], [3.749, 3.148, 10.198], [4.549, 7.186, 10.407], [0.199, 6.823, 6.122], [8.494, 9.266, 6.694], [4.538, 7.1, 5.643], [6.724, 8.22, 5.122], [4.574, 1.815, 10.633], [0.703, 9.682, 16.086], [7.877, 6.436, 6.756], [0.592, 8.653, 8.688], [2.344, 2.973, 11.008], [10.077, 9.801, 9.171], [9.036, 0.414, 9.617], [10.524, 7.997, 11.371], [9.909, 0.381, 12.492], [7.638, 0.006, 8.932], [7.415, 7.335, 11.087], [5.868, 0.063, 17.854], [3.407, 5.007, 6.623], [8.854, 4.558, 8.551], [0.566, 6.914, 12.406], [5.357, 8.448, 6.061], [9.06, 1.885, 13.023], [4.016, 9.436, 6.403], [2.728, 2.882, 13.728], [8.147, 7.855, 5.912], [7.968, 3.675, 6.292], [6.979, 1.038, 6.584], [7.304, 10.127, 7.405], [5.116, 0.879, 11.83], [5.284, 5.747, 10.057], [5.33, 9.845, 11.37], [4.506, 4.257, 7.539], [0.11, 7.644, 7.524], [5.345, 5.358, 8.452], [6.873, 7.604, 12.593], [3.329, 9.028, 7.851], [9.567, 7.525, 5.144], [6.842, 2.643, 6.92], [7.962, 3.259, 10.859], [10.687, 9.461, 11.995], [9.204, 10.077, 13.863], [4.071, 10.249, 14.393], [4.471, 4.512, 10.741], [2.405, 8.15, 17.166], [6.802, 5.867, 10.649], [1.591, 2.722, 12.436], [7.817, 3.933, 13.318], [6.449, 1.633, 12.426], [11.086, 3.495, 23.622], [0.642, 9.324, 18.266], [9.41, 8.005, 17.816], [11.084, 10.185, 22.096], [5.835, 9.067, 21.809], [7.616, 5.209, 19.852], [5.82, 6.6, 19.445], [5.834, 6.345, 21.61], [5.835, 3.815, 21.8], [7.583, 3.496, 23.619], [2.214, 2.641, 17.819], [9.334, 9.07, 21.803], [5.805, 1.36, 19.489], [7.584, 4.934, 22.09], [11.087, 6.301, 23.561], [11.082, 1.052, 23.573], [4.077, 2.527, 19.545], [2.334, 9.065, 21.804], [11.049, 5.258, 20.007], [4.078, 5.155, 19.933], [2.334, 7.593, 23.193], [0.762, 7.736, 19.499], [4.057, 3.987, 18.096], [9.336, 3.82, 21.807], [9.464, 0.104, 17.916], [4.161, 0.007, 19.979], [2.344, -0.004, 18.1], [7.552, 9.146, 18.187], [5.842, 1.094, 21.612], [9.335, 6.348, 21.607], [4.082, 8.741, 23.624], [7.491, 2.497, 19.634], [7.907, 1.618, 15.608], [3.878, 0.824, 15.642], [7.55, 3.986, 18.098], [2.335, 2.346, 23.198], [9.383, 6.636, 19.532], [5.834, 7.594, 23.196], [2.91, 5.51, 14.103], [5.88, 8.023, 17.923], [11.087, 4.932, 22.09], [4.085, 6.299, 23.565], [2.339, 6.342, 21.607], [11.083, 8.743, 23.62], [4.085, 10.18, 22.095], [1.001, 5.659, 13.758], [7.584, 6.302, 23.564], [7.585, 8.744, 23.622], [9.336, 1.1, 21.612], [2.329, 1.382, 19.544], [2.336, 3.813, 21.803], [2.345, 5.216, 17.972], [4.086, 3.493, 23.62], [4.086, 4.931, 22.09], [9.334, 7.598, 23.192], [5.836, 2.348, 23.194], [4.087, 1.051, 23.565], [9.307, 1.454, 19.501], [2.331, 1.093, 21.615], [7.642, 7.715, 19.668], [5.813, 2.668, 17.656], [7.585, 10.186, 22.097], [9.413, 0.276, 15.788], [11.03, 10.428, 19.958], [7.893, 9.454, 16.151], [9.335, 2.347, 23.199], [7.582, -0.054, 19.852], [11.083, 2.434, 19.815], [7.589, 1.053, 23.572], [3.662, 3.695, 15.956], [3.97, 7.656, 19.571], [2.371, 6.46, 19.534], [10.35, 4.898, 15.248], [5.73, 5.216, 17.979], [4.101, 9.226, 18.194], [5.99, 1.191, 16.083], [9.456, 6.558, 16.185], [9.121, 3.252, 14.897], [7.669, 4.379, 16.089], [2.193, 2.035, 15.834], [0.857, 7.293, 15.185], [11.057, 3.965, 18.289], [6.754, 5.317, 14.417], [9.376, 5.397, 17.939], [5.622, 9.855, 14.679], [2.93, 9.092, 14.635], [7.412, 8.815, 14.153], [7.841, 6.942, 14.992], [0.625, 3.964, 12.756], [5.178, 4.214, 13.849], [9.296, 2.838, 17.943], [10.692, 1.883, 15.491]]}, "run_times": ["melt and quench of 2 cells with the learned potential PET-MAD, 64 runs (164 atoms): 2,241 to 4,167 s each on 4 vCPUs (AMD EPYC, Intel Xeon).", "r²SCAN relaxation, 127 runs (164 atoms): 98 to 1,196 s each on 16 vCPUs (AMD EPYC, Intel Xeon).", "HSE06 single point, 4 runs (164 atoms): 420 to 508 s each on 16 vCPUs (AMD EPYC)."]}